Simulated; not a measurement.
{"formula": "Be3Mn4Si3O12S", "space_group": "P-43n", "property": "the elastic constants, and the bulk, shear and Young's moduli", "method": {"name": "small strains, starting from the crystal as relaxed in r²SCAN+rVV10", "program": "our DFT code", "run_in": "r²SCAN+rVV10", "as_run": ["Our DFT code strained the relaxed crystal, in r²SCAN+rVV10."], "in_general": "The cell is strained slightly along each independent direction, its atoms are relaxed, and the elastic constants are read from the stresses, in the ground state's own method and magnetic order. The moduli are Hill's means for a dense polycrystal at 0 K. They say how a perfect crystal gives at first, and nothing of when it yields or breaks. Our DFT code, VASP or ABINIT gives the forces and stresses, and our own scripts fit the constants to them. Outside our DFT code they also relax the atoms, and they correct VASP's stress for its cutoff."}, "notes": ["Our DFT code strained the relaxed crystal, in r²SCAN+rVV10."], "structure": {"cell": {"a": 8.237}, "sites": [["Be", "6c", 0.25, 0.5, 0], ["Mn", "8e", 0.1683, 0.1683, 0.1683], ["Si", "6d", 0.25, 0, 0.5], ["O", "24i", 0.0857, 0.3596, 0.6404], ["S", "2a", 0, 0, 0]], "relaxed_in": "r²SCAN+rVV10", "starting_structure": "a calculated one from the Materials Project"}, "values": {"bulk_modulus_in_GPa": 125, "shear_modulus_in_GPa": 45, "Young's_modulus_in_GPa": 121}, "notes_on_the_results": {"notes": ["Elastic constants in GPa (atoms relaxed under strains of about 1%, averaged over magnetic domains): C₁₁ = 171, C₁₂ = 102, C₄₄ = 53.7.", "A polycrystal, by Hill's mean: bulk modulus 125 GPa, shear modulus 45.1 GPa, Young's modulus 121 GPa, Poisson's ratio 0.34."]}, "run_times": {"this_calculation": ["Our DFT code, r²SCAN+rVV10 relaxation in a fixed cell for the elastic constants, 5 runs (46 atoms, 36 k-points, spin-polarised): from 64 s (2 steps) to 4.5 min (5 steps) on 16 vCPUs, summing to 11 min."]}}